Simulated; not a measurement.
{"formula": "La4MgIr", "space_group": "F-43m", "property": "Mössbauer parameters", "of": {"nucleus": "193Ir"}, "method": {"name": "r²SCAN", "program": "dft", "known_error": "These runs use's own PAW data, which differ from the ground state's."}, "notes": ["Spin–orbit coupling is left out, which can move the gradients at and beside Ir. In our tests it moved some heavy elements' by next to nothing, and Bi's in Bi₂Se₃ by over half."], "structure": {"cell": {"a": 14.417}, "sites": [["La", "16e", 0.0949, 0.0949, 0.0949], ["La", "24f", 0.3098, 0, 0], ["La", "24g", 0.5615, 0.25, 0.25], ["Mg", "16e", 0.3278, 0.3278, 0.3278], ["Ir", "16e", 0.891, 0.891, 0.891]], "relaxed_in": "r²SCAN", "starting_structure": "a calculated one from the Materials Project"}, "values": {"sites": {"Ir": {"isomer_shift_mm_per_s": 2.78, "quadrupole_splitting_mm_per_s": 4.31, "Vzz_1e21_V_per_m2": 27.9, "asymmetry": 0, "Vzz_axis": "along ⟨111⟩"}}}, "ground_state": {"method": "r²SCAN", "program": "dft", "energy_above_hull_meV_per_atom": 0, "magnetic_order": "none"}, "notes_on_the_results": {"notes": ["The parameters are for atoms at rest. Velocities are for the γ ray of 73 keV. The splitting has the sign of eQVzz, for the ground level's tabulated quadrupole moment Q of +751 mb (Stone, IAEA, INDC(NDS)-0833, 2021).", "By Löwdin's projections in the DFT code, Ir's d orbitals hold 8.06 electrons, and dxy + dx²−y² − (dxz + dyz)/2 − dz² is −0.01, with z along the axis of Vzz. These counts move charge from anions to cations, so they compare only between sites with like neighbours, and to about 0.03 electron. A positive imbalance makes Vzz more positive, but uneven p orbitals, which aren't counted, often outweigh it.", "The isomer shift is against Ir metal, from the density at the nucleus by a straight line that is fitted to the measured shifts of 7 sites. So few sites make the known error itself unsure, and five of them are complex ions, which we calculated in salts of our own choice."]}, "run_times": {"this_property": ["r²SCAN single point with electric field gradients (24 atoms, 7×7×7 k-mesh): 4.1 min on 4 vCPUs (Intel Xeon).", "r²SCAN single point with electric field gradients on a coarser k-mesh as a check (24 atoms, 5×5×5 k-mesh): 2.1 min on 4 vCPUs (Intel Xeon).", "r²SCAN single point (24 atoms, 5×5×5 k-mesh): 18 s on 16 vCPUs (AMD EPYC).", "Together these used 30 vCPU-minutes."]}}